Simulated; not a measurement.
{"formula": "NaI3O8", "space_group": "P-4", "property": "relaxed structure and formation energy", "method": {"name": "r²SCAN", "program": "our DFT code", "known_error": "On oxides and halides in our tests, it missed measured formation enthalpies by 0.07 eV per atom and volumes by 1% on average. Its competing phases and elements may have used any of our builds. Put on one zero, their energies agreed within 0.13 meV per atom in nine of ten, but about one magnetic run in fifty ended in another state."}, "notes": ["A learned potential took the relaxation's first steps, and DFT finished it. No distortion of lower symmetry was looked for, except any that an order of spins or orbitals brings, so the crystal may be unstable against one.", "The values with spin–orbit coupling rest on a further run, with no atom moved. All the others leave it out. In our tests on six compounds, our DFT code and VASP differed by 0.01 eV per atom on average in the coupling's effect on the formation energy.", "The hull is built from a list of measured and predicted phases of these elements, in the same method. Most of those were relaxed by a learned potential and then loosely by DFT, which in a few left the potential's cell as it was.", "A label such as Na1 counts that element's sites, in the structure's order.", "The formation energy is relative to bcc Na, solid I₂ and O₂ molecules.", "Our list of phases has no other structure of this formula, so none was compared.", "The gap in r²SCAN is typically 20 to 30% too narrow, by our tests."], "values": {"formation_energy_eV_per_atom": -0.543, "energy_above_hull_meV_per_atom": 0, "cohesive_energy_eV_per_atom": 2.84, "band_gap_eV": 3.74, "gap_is_direct": false, "least_direct_gap_eV": 3.83, "density_g_per_cm3": 4.61, "volume_Å3_per_atom": 15.96, "magnetic_order": "none", "formation_energy_with_spin_orbit_eV_per_atom": -0.528, "band_gap_with_spin_orbit_eV": 3.65, "least_direct_gap_with_spin_orbit_eV": 3.74, "dimensions_of_bonding": 3, "is_polar": false, "nearest_neighbours_Å": {"I–O": 1.79, "Na–O": 2.33}, "neighbours": {"Na1": "8 O (4 at 2.43 and 4 at 2.70 Å)", "Na2": "4 O at 2.33 Å [NaO₄ tetrahedron, angles 106 to 116°]", "I1": "4 O (2 at 1.82 and 2 at 2.05 Å, the nearest two 103° apart)", "I2": "4 O (3 at 1.79 to 1.94 and 1 at 2.47 Å) [IO₃ trigonal pyramid]", "O1": "1 I at 1.79 Å and 1 Na at 2.70 Å", "O2": "2 I at 1.94 and 2.05 Å (117° apart) and 1 Na at 2.43 Å", "O3": "2 I at 1.82 and 2.47 Å (139° apart)", "O4": "1 I at 1.80 Å and 1 Na at 2.33 Å"}, "lowest_mixture_of_other_formulas": [{"formula": "I2O5", "space_group": "P2_1/c", "share_of_atoms": 0.583, "formation_energy_eV_per_atom": -0.221, "structure_is_from": "the Materials Project"}, {"formula": "NaIO3", "space_group": "Pnma", "share_of_atoms": 0.417, "formation_energy_eV_per_atom": -0.956, "structure_is_from": "the Materials Project"}], "energy_above_that_mixture_meV_per_atom": -16}, "structure": {"cell": {"a": 8.15, "c": 5.766}, "sites": [["Na", "1a", 0, 0, 0], ["Na", "1c", 0.5, 0.5, 0], ["I", "2g", 0, 0.5, 0.1059], ["I", "4h", 0.23, 0.2482, 0.613], ["O", "4h", 0.0133, 0.2257, 0.6583], ["O", "4h", 0.0891, 0.7343, 0.1412], ["O", "4h", 0.1675, 0.4472, 0.3017], ["O", "4h", 0.2682, 0.4272, 0.7873]], "relaxed_in": "r²SCAN", "before_relaxation": {"source": "a calculated one from the Materials Project", "space_group": "P-4", "cell": {"a": 8.102, "c": 5.71}, "sites": [["Na", "1a", 0, 0, 0], ["Na", "1c", 0.5, 0.5, 0], ["I", "2g", 0, 0.5, 0.1029], ["I", "4h", 0.2312, 0.2483, 0.6096], ["O", "4h", 0.0134, 0.2257, 0.6572], ["O", "4h", 0.0896, 0.7339, 0.1404], ["O", "4h", 0.1678, 0.4469, 0.3018], ["O", "4h", 0.2683, 0.4283, 0.7863]]}}, "notes_on_the_results": {"notes": ["Through its 8 O, Na1 shares edges with 4 I, and corners with 4 I. Through its 4 O, Na2 shares corners with 4 I. Through its 4 O, I1 shares corners with 2 Na and 4 I (I–O–I 117 to 139°). Through its 4 O, I2 shares an edge with 1 Na, and corners with 1 Na and 2 I (I–O–I 117 to 139°).", "The strongest bonds, judged by their lengths, form a three-dimensional network, which would be layers without the I–O bonds of 2.47 Å or more.", "No moments survive from a start with parallel spins.", "The band gap is indirect, from R to X. The least direct gap lies at X."]}, "run_times": {"relaxation_and_ground_state": ["Our DFT code, r²SCAN single point, 2 runs (24 atoms): 13 s (16 k-points) and 28 s (24 k-points, spin-polarised) on 4 vCPUs (Intel Xeon).", "Our DFT code, r²SCAN single point (24 atoms, 128 k-points): 9 s on 16 vCPUs (AMD EPYC).", "Our DFT code, r²SCAN relaxation (24 atoms, 24 k-points, 9 steps): 35 s on 4 vCPUs (Intel Xeon 6975P-C).", "Our DFT code, r²SCAN single point with band energies, 2 runs (24 atoms, 24 k-points): 42 s (bands at 66 k-points) and 60 s (bands at 87 k-points) on 4 vCPUs.", "Our DFT code, r²SCAN+SOC single point with band energies (24 atoms, 16 k-points, bands at 11 k-points): 2.1 min on 4 vCPUs (Intel Xeon Platinum 8259CL).", "Together these used 23 vCPU-minutes."]}}